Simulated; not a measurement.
{"material": "amorphous Hf₂Y₂O₇ on Si", "family": "amorphous insulators on silicon, germanium and other cubic channels", "design": {"channel": "Si", "host": "Y", "guest": "Hf", "share": 0.5, "nitrogen": 0}, "what": "one cell of amorphous Hf₂Y₂O₇", "formula": "Hf18Y18O63", "method": "Quenched from the melt with the learned potential PET-MAD, which also gave the vibrations, and relaxed with its cell in r²SCAN (our DFT code). The gap with vibrations is from one snapshot, so its difference from the gap at rest is noisy. A gap is at Γ. It passes over one filled level for every 20 anions, and up to as many empty ones that are spread over fewer than ten atoms. The optical permittivity is from r²SCAN in VASP.", "check_against_measurements": {"summary": "This method failed its check, against internal photoemission from one group on 12 channels and photoemission from seven groups on silicon. Between channels, a change in the insulator's conduction edge over the channel's valence edge was 0.68 eV off (root mean square), where 0.5 was allowed and predicting no change gives 0.70. A change of insulator was 0.69 eV off for electrons, against 0.64, and 0.87 for holes, against 0.92. Without silica, both were about twice as far off as predicting no change. Against internal photoemission, the conduction edges of insulators other than silica lay 0.5 eV too low on silicon, on average, and 0.5 eV too high on germanium. Barriers for holes were 0.7 eV too high on average, and Al₂O₃'s and HfO₂'s on silicon 0.9 to 2.3 eV too high. Nine of the alloy channels weren't compared, SiGe among them. The channel's gap, which the barrier for electrons subtracts, is unchecked, as are the density, the permittivity and the bonds.", "properties": {}}, "caveats": ["By our own rule, a cell is partly crystallised if its cations' strongest Bragg peak is over half a perfect crystal's. Glassy ones have 0.15 to 0.4 of it, and some lie between.", "The hybrid's gaps of these glasses can miss those of real films by about 2 eV either way. Silica's is 9.9 eV against a measured 8.9 (Afanas'ev and Stesmans, 2000)."], "quench_ps": 14.1, "partly_crystallised": false, "density_g_cm3": 7.149, "optical_permittivity_zz": 4.01, "gap_ev": {"r2scan": 4.376, "hse06": 5.448, "dielectric_dependent_pbe0": 6.207, "dielectric_dependent_pbe0_with_vibrations": 6.054}, "cations": {"Hf": {"anions_around": 6.056, "median_bond_angstrom": 2.091}, "Y": {"anions_around": 6.5, "median_bond_angstrom": 2.288}}, "largest_force_left_ev_angstrom": 0.044, "structure_from_learned_potential": {"lattice_angstrom": [[11.054, 0.0, 0.0], [0.0, 11.054, 0.0], [0.0, 0.0, 11.054]], "sites_fractional": [["O", 0.3579, 0.275, 0.5657], ["Hf", 0.255, 0.1934, 0.1694], ["Hf", 0.2832, 0.1578, 0.8865], ["O", 0.04, 0.0342, 0.5295], ["O", 0.845, 0.1757, 0.0069], ["O", 0.9266, 0.078, 0.8057], ["O", 0.2477, 0.0368, 0.2741], ["Hf", 0.7787, 0.4613, 0.7414], ["O", 0.6182, 0.0197, 0.0481], ["O", 0.9376, 0.6786, 0.0822], ["Y", 0.9076, 0.6684, 0.5251], ["O", 0.8186, 0.2066, 0.2508], ["O", 0.9689, 0.0186, 0.2915], ["O", 0.7173, 0.9914, 0.3464], ["O", 0.3955, 0.5568, 0.1215], ["Hf", 0.9618, 0.144, 0.1559], ["O", 0.6744, 0.0471, 0.801], ["O", 0.1797, 0.2903, 0.761], ["Y", 0.6295, 0.1335, 0.2154], ["O", 0.942, 0.961, 0.0767], ["O", 0.6038, 0.327, 0.3564], ["Hf", 0.3913, 0.9613, 0.3791], ["O", 0.7061, 0.7391, 0.5275], ["O", 0.3218, 0.3219, 0.2727], ["Y", 0.4499, 0.8964, 0.0323], ["O", 0.945, 0.8005, 0.3797], ["O", 0.1093, 0.8277, 0.1925], ["O", 0.9239, 0.333, 0.7404], ["Y", 0.1183, 0.9195, 0.3845], ["Y", 0.8004, 0.3724, 0.3708], ["Hf", 0.2711, 0.6584, 0.5371], ["Y", 0.7203, 0.6622, 0.0313], ["O", 0.8057, 0.5125, 0.9153], ["O", 0.2333, 0.793, 0.6559], ["O", 0.2164, 0.2979, 0.0099], ["O", 0.5502, 0.4011, 0.6059], ["O", 0.1484, 0.5349, 0.1633], ["Hf", 0.6075, 0.5821, 0.539], ["O", 0.6999, 0.313, 0.8334], ["O", 0.6493, 0.5968, 0.737], ["O", 0.6165, 0.128, 0.5829], ["Y", 0.7878, 0.1742, 0.6931], ["Hf", 0.0842, 0.4532, 0.6774], ["O", 0.0969, 0.5912, 0.5231], ["Y", 0.9667, 0.686, 0.8503], ["Y", 0.1551, 0.4244, 0.3588], ["Hf", 0.006, 0.9552, 0.7], ["O", 0.2729, 0.7958, 0.3992], ["Y", 0.6306, 0.802, 0.3415], ["Y", 0.2764, 0.6944, 0.2161], ["O", 0.9553, 0.7885, 0.6704], ["Hf", 0.5003, 0.6774, 0.7975], ["O", 0.1248, 0.0978, 0.027], ["O", 0.771, 0.4899, 0.5404], ["Y", 0.4656, 0.4613, 0.2677], ["Y", 0.7907, 0.9759, 0.9426], ["O", 0.3124, 0.5539, 0.3779], ["O", 0.2594, 0.4993, 0.6439], ["O", 0.4129, 0.0977, 0.7712], ["O", 0.8354, 0.2238, 0.4983], ["Y", 0.5576, 0.1734, 0.9078], ["Hf", 0.9695, 0.5118, 0.1451], ["O", 0.579, 0.6011, 0.3628], ["Y", 0.1844, 0.1786, 0.5837], ["O", 0.3, 0.0128, 0.5355], ["Hf", 0.1444, 0.9075, 0.0163], ["O", 0.2913, 0.9611, 0.9071], ["Y", 0.2658, 0.4867, 0.9828], ["Hf", 0.3944, 0.3985, 0.7062], ["O", 0.2805, 0.7843, 0.0424], ["Hf", 0.9221, 0.8282, 0.2009], ["Hf", 0.5178, 0.2364, 0.4908], ["Hf", 0.3211, 0.9409, 0.7119], ["O", 0.4076, 0.3058, 0.8606], ["O", 0.9588, 0.4863, 0.3221], ["O", 0.1672, 0.0546, 0.743], ["O", 0.4599, 0.8601, 0.2341], ["Hf", 0.7691, 0.3494, 0.0167], ["O", 0.0579, 0.8608, 0.8705], ["O", 0.4797, 0.1185, 0.3514], ["Y", 0.0235, 0.2496, 0.892], ["O", 0.3952, 0.5416, 0.8361], ["O", 0.0895, 0.2454, 0.2392], ["O", 0.7731, 0.4782, 0.1524], ["O", 0.0905, 0.3408, 0.5266], ["Hf", 0.8575, 0.06, 0.4342], ["O", 0.5169, 0.8897, 0.4822], ["O", 0.9604, 0.3574, 0.0501], ["O", 0.798, 0.7839, 0.9014], ["O", 0.9276, 0.5593, 0.6988], ["O", 0.5459, 0.7325, 0.9638], ["O", 0.1048, 0.5242, 0.8582], ["O", 0.7454, 0.7853, 0.1825], ["Y", 0.6353, 0.9286, 0.6331], ["O", 0.4806, 0.8529, 0.7493], ["O", 0.3863, 0.1258, 0.0447], ["O", 0.8274, 0.9894, 0.6018], ["O", 0.6144, 0.282, 0.0774], ["O", 0.4477, 0.641, 0.6086]]}, "structure_after_r2scan": {"lattice_angstrom": [[11.382, 0.06, -0.011], [0.06, 11.003, -0.03], [-0.011, -0.03, 10.797]], "sites_fractional": [["O", 0.3599, 0.2773, 0.5722], ["Hf", 0.2524, 0.1926, 0.1723], ["Hf", 0.2836, 0.1636, 0.8838], ["O", 0.0395, 0.038, 0.5304], ["O", 0.8408, 0.1743, 0.0056], ["O", 0.9241, 0.0744, 0.8073], ["O", 0.2486, 0.0298, 0.269], ["Hf", 0.7838, 0.4636, 0.7394], ["O", 0.613, 0.0231, 0.0496], ["O", 0.9377, 0.6759, 0.0799], ["Y", 0.9107, 0.6651, 0.5182], ["O", 0.8211, 0.2027, 0.2553], ["O", 0.9718, 0.0182, 0.2915], ["O", 0.7181, 0.9932, 0.3505], ["O", 0.3865, 0.5498, 0.1224], ["Hf", 0.9625, 0.1462, 0.1559], ["O", 0.6724, 0.0496, 0.8027], ["O", 0.1669, 0.2876, 0.7641], ["Y", 0.6294, 0.137, 0.2209], ["O", 0.9394, 0.9643, 0.0738], ["O", 0.6024, 0.318, 0.3484], ["Hf", 0.39, 0.9565, 0.378], ["O", 0.7065, 0.7418, 0.5256], ["O", 0.3185, 0.3183, 0.2813], ["Y", 0.4498, 0.9009, 0.0326], ["O", 0.9543, 0.7993, 0.3781], ["O", 0.1094, 0.8259, 0.1869], ["O", 0.9196, 0.3317, 0.7444], ["Y", 0.1204, 0.9199, 0.3854], ["Y", 0.7936, 0.3759, 0.3666], ["Hf", 0.2698, 0.6547, 0.54], ["Y", 0.7266, 0.6633, 0.0306], ["O", 0.8132, 0.5131, 0.9162], ["O", 0.2395, 0.7901, 0.6616], ["O", 0.2179, 0.2974, 0.0127], ["O", 0.5512, 0.403, 0.5901], ["O", 0.1435, 0.5333, 0.1649], ["Hf", 0.6091, 0.5863, 0.538], ["O", 0.6974, 0.3182, 0.8295], ["O", 0.6475, 0.5948, 0.7415], ["O", 0.6157, 0.1307, 0.5827], ["Y", 0.7857, 0.1747, 0.695], ["Hf", 0.084, 0.4511, 0.6808], ["O", 0.1007, 0.5913, 0.5211], ["Y", 0.9681, 0.6873, 0.8501], ["Y", 0.1524, 0.4264, 0.3597], ["Hf", 0.0083, 0.9558, 0.7005], ["O", 0.2724, 0.7934, 0.399], ["Y", 0.6309, 0.8053, 0.3372], ["Y", 0.2717, 0.6905, 0.2139], ["O", 0.9624, 0.7883, 0.6641], ["Hf", 0.5037, 0.6796, 0.8043], ["O", 0.123, 0.0977, 0.03], ["O", 0.7682, 0.4942, 0.5388], ["Y", 0.4581, 0.4587, 0.2724], ["Y", 0.7832, 0.9765, 0.9484], ["O", 0.3113, 0.5514, 0.3796], ["O", 0.2552, 0.4969, 0.6498], ["O", 0.4117, 0.0986, 0.7699], ["O", 0.8314, 0.2285, 0.5011], ["Y", 0.5526, 0.1787, 0.9058], ["Hf", 0.9699, 0.508, 0.144], ["O", 0.5788, 0.6006, 0.3585], ["Y", 0.188, 0.1797, 0.5829], ["O", 0.2951, 0.0097, 0.5341], ["Hf", 0.1502, 0.909, 0.0158], ["O", 0.2916, 0.9641, 0.9069], ["Y", 0.2648, 0.4836, 0.978], ["Hf", 0.4033, 0.4158, 0.6983], ["O", 0.2862, 0.7868, 0.0419], ["Hf", 0.927, 0.8292, 0.1976], ["Hf", 0.5148, 0.2357, 0.4907], ["Hf", 0.3228, 0.9403, 0.7135], ["O", 0.4014, 0.3133, 0.8518], ["O", 0.9561, 0.4869, 0.3251], ["O", 0.1667, 0.0542, 0.744], ["O", 0.4631, 0.8585, 0.2332], ["Hf", 0.7699, 0.3473, 0.0147], ["O", 0.0626, 0.8587, 0.8709], ["O", 0.476, 0.1139, 0.3506], ["Y", 0.0201, 0.2376, 0.8891], ["O", 0.3969, 0.5496, 0.8421], ["O", 0.091, 0.243, 0.2442], ["O", 0.7783, 0.476, 0.1551], ["O", 0.0912, 0.339, 0.5276], ["Hf", 0.8586, 0.0646, 0.432], ["O", 0.5149, 0.8883, 0.484], ["O", 0.9601, 0.3474, 0.0542], ["O", 0.8, 0.7854, 0.897], ["O", 0.9296, 0.5578, 0.695], ["O", 0.5526, 0.7339, 0.9725], ["O", 0.1025, 0.5274, 0.8612], ["O", 0.7535, 0.7896, 0.1822], ["Y", 0.6383, 0.9312, 0.6315], ["O", 0.481, 0.8529, 0.7507], ["O", 0.3851, 0.1298, 0.044], ["O", 0.8273, 0.9907, 0.6003], ["O", 0.6183, 0.2847, 0.0746], ["O", 0.4456, 0.6251, 0.6117]]}, "run_times": ["r²SCAN and HSE06 on the channel's crystal in our DFT code (8 atoms): 26 s on 16 vCPUs (Intel Xeon).", "melt, quench and vibrations of the glass with PET-MAD, 6 runs (99 atoms): 831 to 927 s each on 4 vCPUs (Intel Xeon).", "r²SCAN relaxation of the glass in our DFT code, 6 runs (99 atoms): 112 to 301 s each on 16 vCPUs (AMD EPYC, Intel Xeon).", "levels of the glass in our DFT code, once with HSE06 and twice with dielectric-dependent PBE0, 6 runs (99 atoms): 342 to 863 s each on 16 vCPUs (AMD EPYC, Intel Xeon).", "melt and quench of the insulator on the channel with PET-MAD, 10 runs (214 atoms): 691 to 1,792 s each on 16 vCPUs (AMD EPYC, Intel Xeon).", "r²SCAN relaxation of the stack in our DFT code, 10 runs (214 atoms): 121 to 321 s each on 16 vCPUs (AMD EPYC, Intel Xeon)."]}